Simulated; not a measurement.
{"property": "how strain changes a point defect's energies", "host": "fcc Ag", "formula": "Ag", "defect": "W on a site of Ag", "symbol": "W_Ag", "method": "Plane-wave PAW DFT, in a supercell of 108 sites with 6×6×6 k-points, Methfessel–Paxton smearing of 0.2 eV and the defect's own symmetry, at 0 K and without vibrations, dispersion or spin–orbit coupling. It started on that site and was rattled and relaxed, and no other site was searched. PBEsol relaxed the atoms to 0.005 eV/Å without strain, and to 0.01 at each strain of the series. r²SCAN and RPBE each moved the atoms again, without strain. Each method has its own lattice and elastic constants, and its cutoff's middle is 390 eV in PBEsol, 450 eV in r²SCAN and 390 eV in RPBE. Each relaxed cell was searched for lower electronic states of that symmetry. A strained one starts from the unstrained structure and magnetic order, so another form may come lower under strain. Dipoles come from the stress less the perfect supercell's, averaged over the defect's own symmetry.", "known_error": "On about 4×4×4 k-points the main method (PBEsol, or RPBE in Fe, Co and Ni) missed 63 measured volumes of solutes and vacancies in elemental metals by just over 25% of their mean size on average, with every clear sign right, which narrowly fails a mark that was set beforehand. It was worst in iron and for both vacancies that were checked, whose contractions came out about twice the measured ones. No compound was checked. The series' departures from straight lines depend on the k-mesh, and are unsure.", "definitions": "Strain and stress are positive in tension. The conventional cell's a lies along x and its b in the plane of x and y, and tensors are listed as xx, yy, zz, yz, xz and xy. The elastic dipole is minus the formation energy's slope in the strain, with the atoms' chemical potentials fixed. The relaxation volume is that energy's slope in the pressure, where 1 Å³ is 6.24 meV/GPa. It's the crystal's change of volume at a fixed number of sites. An atom's listed neighbours are only its nearest, and may leave out bonds that are over about a tenth longer. Under biaxial strain the crystal is a film on the named plane with a free face, and under uniaxial stress a bar along the named direction with free sides, both by linear elasticity.", "notes": ["In this host even 6×6×6 k-points leave a solute's relaxation volume somewhat uncertain. ", "At a biaxial strain of -2% in PBEsol, the defect may have changed its form, as its spin moved."], "host_crystal": {"space_group": "Fm-3m", "a_b_c_Å": {"PBEsol": [4.054, 4.054, 4.054], "r²SCAN": [4.105, 4.105, 4.105], "RPBE": [4.211, 4.211, 4.211]}, "volume_per_atom_Å3": {"PBEsol": 16.65, "r²SCAN": 17.29, "RPBE": 18.67}, "bulk_modulus_GPa": {"PBEsol": 119, "r²SCAN": 103, "RPBE": 74}, "elastic_constants_in_PBEsol_GPa": {"C11": 144, "C12": 106, "C44": 53}}, "structure_in_PBEsol": {"point_group_within_0.04_Å": "m-3m", "in_words": "One W has 12 Ag at 2.84 Å, and lies on a site of Ag, which in the perfect crystal has 12 neighbours at a mean 2.87 Å. The largest moments, in μB, are 0.96 on W.", "nearest_atoms_Å": ["W 0.00 0.00 0.00", "Ag 0.00 -2.01 2.01", "Ag -2.01 2.01 0.00", "Ag -2.01 0.00 2.01", "Ag 0.00 2.01 2.01", "Ag 2.01 -2.01 0.00", "Ag -2.01 0.00 -2.01", "Ag 0.00 2.01 -2.01", "Ag 2.01 2.01 0.00", "Ag 2.01 0.00 -2.01", "Ag -2.01 -2.01 0.00", "Ag 2.01 0.00 2.01", "Ag 0.00 -2.01 -2.01"]}, "change_in_the_cell's_moment_μB": {"PBEsol": 1.5, "r²SCAN": 3.0, "RPBE": 2.9}, "guest's_moment_μB": {"PBEsol": 1.0, "r²SCAN": 2.3, "RPBE": 2.1}, "Bader_charges_and_volumes_in_PBEsol": "W +0.68 e and 16.8 Å³", "elastic_dipole_eV": {"PBEsol": [-0.6, -0.6, -0.6, 0.0, 0.0, 0.0], "r²SCAN": [-0.1, -0.1, -0.1, 0.0, 0.0, 0.0], "RPBE": [-1.2, -1.2, -1.2, 0.0, 0.0, 0.0]}, "relaxation_volume_Å3": {"PBEsol": -0.8, "r²SCAN": -0.2, "RPBE": -2.6}, "slopes_of_the_formation_energy": {"meV_per_%_of_biaxial_strain": {"(1 1 1)": {"PBEsol": 7, "r²SCAN": 1, "RPBE": 14}}, "meV_per_%_of_strain_under_uniaxial_stress": {"[1 0 0]": {"PBEsol": 1, "r²SCAN": 0, "RPBE": 2}}}, "agreement_of_the_methods": "Each of the defect's volumes and slopes has 3 methods. Of the 2 that aren't close to zero, they agree on every sign, and their range is a median 91% of the largest size.", "series_in_PBEsol": {"hydrostatic_pressure": {"volume_change_%": [-1.5, 0.0, 1.5], "pressure_GPa": [1.87, 0.0, -1.7], "defect": {"change_in_formation_energy_meV": [-8, 0, 10], "mean_distance_from_W_to_its_12_nearest_Ag_Å": [2.829, 2.843, 2.856]}}, "biaxial_strain_on_(1 1 1)": {"strain_%": [-2.0, -1.0, 0.0, 1.0, 2.0], "stress_GPa": [-4.72, -2.18, 0.0, 1.84, 3.35], "volume_change_per_unit_strain": 1.12, "defect": {"change_in_formation_energy_meV": [-6, -2, 0, 14, 36], "mean_distance_from_W_to_its_12_nearest_Ag_Å": [2.824, 2.833, 2.843, 2.851, 2.86]}}, "uniaxial_stress_along_[1 0 0]": {"strain_%": [-1.0, 0.0, 1.0], "stress_GPa": [-0.51, 0.0, 0.56], "volume_change_per_unit_strain": 0.15, "defect": {"change_in_formation_energy_meV": [-2, 0, -1], "mean_distance_from_W_to_its_12_nearest_Ag_Å": [2.841, 2.843, 2.844]}}}, "run_times": ["PBEsol relaxation, in the DFT code (108 atoms): 114 s on 16 vCPUs (Intel Xeon 6975P-C).", "PBEsol relaxation and search for lower states of the perfect supercell, in the DFT code (108 atoms): 148 s on 16 vCPUs (AMD EPYC).", "PBEsol relaxation and search for lower states, in the DFT code (108 atoms): 513 s on 16 vCPUs (AMD EPYC).", "PBEsol relaxations and searches for lower states under strain of the perfect supercell, in the DFT code, 2 runs (108 atoms): 435 to 941 s each on 16 vCPUs (AMD EPYC).", "PBEsol relaxations and searches for lower states under strain, in the DFT code, 3 runs (108 atoms): 375 to 1,692 s each on 32 vCPUs (AMD EPYC, AMD EPYC 9755, Intel Xeon).", "PBEsol relaxations and searches for lower states under strain of the perfect supercell, in the DFT code, in which at least one calculation stopped for want of memory (108 atoms): 2,046 s on 16 vCPUs (AMD EPYC).", "PBEsol relaxations and searches for lower states under strain of the perfect supercell, in the DFT code (108 atoms): 1,536 s on 32 vCPUs (Intel Xeon).", "r²SCAN relaxation and search for lower states of the perfect supercell, in the DFT code (108 atoms): 431 s on 16 vCPUs (AMD EPYC).", "r²SCAN relaxation and search for lower states, in the DFT code (108 atoms): 407 s on 32 vCPUs (Intel Xeon).", "RPBE relaxation and search for lower states of the perfect supercell, in the DFT code (108 atoms): 187 s on 16 vCPUs (AMD EPYC).", "RPBE relaxation and search for lower states, in the DFT code (108 atoms): 392 s on 32 vCPUs (Intel Xeon)."]}